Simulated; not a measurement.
{"formula": "K2ThI6", "space_group": "P-31m", "property": "effective masses", "method": {"name": "r²SCAN+rVV10 without spin–orbit coupling or phonons, as the bare bands' conductivity masses, averaged over each edge's carriers at 300 K", "program": "The DFT code and BoltzTraP2 26.3.1"}, "notes": ["A carrier's mass is the harmonic mean over directions.", "The distance to the next band is the least at one k-point, among the states within 0.1 eV of the edge.", "A density-of-states mass gives the effective density of states at 300 K, and can lie under the conductivity mass where a band isn't parabolic.", "Values are capped at 50 mₑ. A heavier mass is only rough, and the interpolation's noise can make it far too light.", "In reality an actinide's 5f bands are much changed by spin–orbit coupling and by correlation, which are left out, so the figures for any edge that is made of them are only a rough guide.", "Coordinates of k are in the reciprocal axes of the conventional cell.", "The remaining notes are on the crystal's structure and ground state.", "The gap of a halide in r²SCAN+rVV10 is typically 25 to 35% too narrow, by our tests.", "With spin–orbit coupling a gap in r²SCAN+rVV10 is usually too narrow, so it needn't be nearer the real one than the gap without."], "caution": "Some of these results are doubtful; see the notes after them.", "values": {"electron_mass_mₑ": "over 50", "electron_masses_by_direction_mₑ": {"in the ab plane": "over 50", "along c": "over 50"}, "electron_density_of_states_mass_mₑ": 19, "effective_density_of_conduction_states_at_300_K_per_cm3": 2.1e+21, "conduction_bottom_at": "near k = (0.35, 0.3, 0.44)", "distance_to_the_next_conduction_band_eV": 0.03, "hole_mass_mₑ": 1.9, "hole_masses_by_direction_mₑ": {"in the ab plane": 5.2, "along c": 0.86}, "hole_density_of_states_mass_mₑ": 2.9, "effective_density_of_valence_states_at_300_K_per_cm3": 1.2e+20, "valence_top_at": "Γ", "distance_to_the_next_valence_band_eV": 0.01}, "structure": {"cell": {"a": 8.413, "c": 7.035}, "sites": [["K", "2c", "1/3", "2/3", 0], ["Th", "1a", 0, 0, 0], ["I", "6k", 0.2974, 0, 0.2562]], "relaxed_in": "r²SCAN+rVV10", "starting_structure": "a calculated one, made by putting other elements into a structure from the Materials Project or the Crystallography Open Database and relaxing it with the learned potential PET-OMat"}, "ground_state": {"method": "r²SCAN+rVV10", "program": "dft", "energy_above_hull_meV_per_atom": 38, "magnetic_order": "none"}, "notes_on_the_results": {"notes": ["Electrons, whose edge lies at a point near k = (0.35, 0.3, 0.44): 94 mₑ in the ab plane and 53 along c, with a harmonic mean of 75. Their density-of-states mass, with all bands and valleys, is 19.1 mₑ. At the edge's own wavevector, the next band lies 0.16 eV higher. Among the states within 0.1 eV of the edge, that vertical distance falls to about 0.03 eV.", "HSE06 puts the conduction bottom at M, so the electrons' masses may differ from these.", "With spin–orbit coupling the conduction bottom is at Γ, so the electrons' masses may differ from these.", "The remaining notes are on the crystal's structure and ground state.", "The crystal lies 38 meV per atom above another structure of this formula, one from Alexandria in space group P2_1/c."], "on_the_method": {"known_error": "We have no test on bands as narrow as its electrons', whose masses depend strongly on the functional, and whose real carriers often hop as small polarons."}}, "run_times": {"this_property": ["r²SCAN+rVV10 single point with band energies, 2 runs (9 atoms, 36 k-points): 8 s (bands at 1 k-point) and 33 s (bands at 24 k-points) on 4 vCPUs (Intel Xeon).", "r²SCAN+rVV10 single point with band energies, 4 runs (9 atoms, 36 k-points): from 22 s (bands at 154 k-points) to 45 s (bands at 320 k-points) on 16 vCPUs (Intel Xeon), summing to 2.0 min.", "BoltzTraP2, band interpolation and Boltzmann transport (9 atoms, 17 bands, 390 irreducible k-points): 8 s on 4 vCPUs (AMD EPYC).", "Together these used 35 vCPU-minutes."]}}